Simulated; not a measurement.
{"title": "The residual resistivity of ZrSi2 (C49) with F on sites of Si, 5.9 for each 100 of all its sites, which is 9% of its Si sites", "composition, at.%": {"Zr": 33.3, "Si": 60.8, "F": 5.9}, "the perfect crystal": "ZrSi2 (C49), Cmcm (63)", "series": ["The residual resistivity of ZrSi2 (C49) with F on sites of Si", "The residual resistivity of ZrSi2 (C49) with defects, about 6 for each 100 of all the crystal's sites", "The residual resistivity of silicides with F on sites of Si, about 6 for each 100 of all the crystal's sites"], "method": "The Kubo–Greenwood formula, summed by our own script on the levels and velocities of plane-wave PAW DFT in VASP 6.6.1, in r²SCAN, PBEsol and LDA, all on structures that PBEsol relaxed at 520 eV on 2×2×2 k-points. Each method has one self-consistent run on each cell, on 8 other inequivalent k-points, at 400 eV, with a Gaussian smearing of 0.1 eV and the PBE PAW datasets F, Si and Zr_sv. The runs have no spin, and no moments were tried. A periodic cell conducts perfectly by itself, so each one's conductivity, as a mean over directions, was summed with an added scattering rate η of 0.1 to 0.5 eV (a Lorentzian's half width), and fitted to 1/(ρ + aη) + cη. The result is the cells' mean ρ, and the extrapolation is our own. The atoms are at rest, so it leaves out phonons, as well as grain boundaries, surfaces, spin–orbit coupling and localisation beyond the cell.", "structures found by": "Three supercells of different shapes each had 68 Zr and 136 Si sites. In each, 12 random Si atoms were replaced by F. Each cell was shaken and relaxed on the learned potential PET-MAD, and PBEsol then relaxed its atoms and its cell. The disorder is frozen in, and wasn't annealed. We didn't calculate whether the crystal would hold so much, or would hold it in this form, so a real film may instead have other defects, clusters or a second phase.", "our tests": "We compared about 680 of our results with about 3 defects for each 100 sites, in PBEsol, with the dilute limit by another method and program, which they needn't match exactly. In hosts with ample carriers, about 530 defects with no spin gave a median of 0.99 times that limit, with four fifths between 0.78 and 1.22 times, and all between 0.3 and 2.5. Another 70 weak scatterers, whose limit is under 5 µΩ·cm, gave 0.8 to 2.3 times, and 34 that were run with spin 0.2 to 1.9. In semimetals and other hosts with few carriers, 46 gave 0.1 to 3.3 times. That leaves out the cases that we call unresolved and ten whose guests lay in another place, and no larger amount was compared. The functionals share these errors, so their spread is no bound on them.", "lab check": "This method narrowly passed its lab check on crystals. r²SCAN (or PBEsol, for three with moments) was off by a factor of 1.32 on average, where our limit for passing is 1.35, against the measured residual resistivities of 21 crystals with 2 to 26% of vacancies or solutes. It gave 0.6 to 1.3 times the measured value, but 3.5 times for one nitride whose perfect crystal is unstable. It put in the right order all ten pairs that differ only in amount, and whose measured values differ by over 20%. None had interstitials or exchanged atoms, and none was of NiAl, TiN, Ru, Mo, Rh or Ir.", "doubts": ["Some of these results are doubtful; see the notes after them."], "results": {"r²SCAN": {"the residual resistivity, in µΩ·cm": 224, "the same from each cell alone, µΩ·cm": [234, 215, 222], "the same from η of 0.2 to 0.6 eV, µΩ·cm": 227, "the same for the perfect crystal, which should give zero, µΩ·cm": 5.4, "states at the Fermi level, per eV and atom": 0.27, "the perfect crystal's states there": 0.2}, "PBEsol": {"the residual resistivity, in µΩ·cm": 214, "the same from each cell alone, µΩ·cm": [225, 203, 215], "the same from η of 0.2 to 0.6 eV, µΩ·cm": 218, "the same for the perfect crystal, which should give zero, µΩ·cm": 6.1, "states at the Fermi level, per eV and atom": 0.29, "the perfect crystal's states there": 0.23}, "LDA": {"the residual resistivity, in µΩ·cm": 215, "the same from each cell alone, µΩ·cm": [226, 203, 216], "the same from η of 0.2 to 0.6 eV, µΩ·cm": 219, "the same for the perfect crystal, which should give zero, µΩ·cm": 6.3, "states at the Fermi level, per eV and atom": 0.29, "the perfect crystal's states there": 0.23}}, "the methods' range, as % of their mean": 5, "the resistivity over the number of defects for each 100 of all the sites, µΩ·cm": {"r²SCAN": 38, "PBEsol": 36, "LDA": 37}, "each element's rough share of the states at the Fermi level within the atoms' spheres, in r²SCAN, %": {"Zr": 69, "Si": 28, "F": 3}, "the relaxed cells, in PBEsol": {"density, g/cm³": 4.92, "the perfect crystal's density, g/cm³": 5.0, "swelling over the perfect crystal with as many sites, % by volume (unsure by 0.5 points or more)": 0.5, "the largest principal strain of any cell against the perfect crystal, at equal volumes, % (unsure by up to 2 points)": 0.9, "rms move of the atoms from their sites, Å": 0.21, "shortest and typical distance from an atom of the first element to the nearest of the second, Å": {"F–F": [2.36, 3.64], "F–Zr": [2.11, 2.23], "F–Si": [1.81, 2.76], "Zr–Zr": [3.18, 3.53], "Zr–Si": [2.62, 2.68], "Si–Si": [2.29, 2.44]}}, "the first cell": {"vectors, Å": [[-0.018, -14.699, 0.002], [3.644, 0.006, -14.607], [14.634, 0.017, 3.667]], "atoms, Å": [["F", 5.98, -3.64, -4.03], ["F", 5.46, -11.86, -2.74], ["F", 8.68, -3.74, -1.47], ["F", 12.78, -4.38, -11.85], ["F", 11.31, -6.0, -4.79], ["F", 13.03, -1.3, -2.6], ["F", 12.82, -1.37, 0.91], ["F", 14.56, -6.2, -7.6], ["F", 14.82, -10.45, -8.5], ["F", 14.6, -8.57, -6.97], ["F", 14.08, -11.18, 3.36], ["F", 3.78, -8.65, -9.84], ["Si", 5.46, -13.92, -11.87], ["Si", 5.42, -0.75, -13.72], ["Si", 5.54, -10.98, -13.6], ["Si", 5.43, -3.65, -11.87], ["Si", 3.68, -6.5, -4.54], ["Si", 3.65, -8.0, -6.43], ["Si", 3.64, -3.65, -6.35], ["Si", 3.58, -10.95, -4.59], ["Si", 3.63, -6.6, -0.91], ["Si", 3.69, -8.16, -2.75], ["Si", 3.55, -3.67, -2.68], ["Si", 3.54, -10.99, -0.83], ["Si", 7.27, -6.54, -11.84], ["Si", 7.25, -8.13, -13.64], ["Si", 7.25, -3.67, -13.68], ["Si", 7.27, -11.01, -11.85], ["Si", 5.47, -13.96, -8.18], ["Si", 5.46, -0.8, -10.03], ["Si", 5.48, -11.09, -10.03], ["Si", 5.46, -3.64, -8.18], ["Si", 5.46, -14.01, -4.58], ["Si", 5.47, -0.9, -6.36], ["Si", 5.48, -11.02, -6.35], ["Si", 5.47, -14.0, -0.87], ["Si", 5.48, -0.8, -2.73], ["Si", 5.48, -3.65, -0.89], ["Si", 9.12, -13.96, -11.88], ["Si", 5.48, -0.86, 0.91], ["Si", 5.47, -11.02, 0.87], ["Si", 9.16, -3.66, -11.87], ["Si", 7.35, -6.5, -8.19], ["Si", 7.28, -8.08, -10.01], ["Si", 7.28, -3.66, -10.03], ["Si", 7.29, -11.02, -8.2], ["Si", 7.35, -6.57, -4.55], ["Si", 7.32, -8.09, -6.42], ["Si", 7.4, -3.68, -6.44], ["Si", 7.35, -10.96, -4.61], ["Si", 7.31, -6.57, -0.9], ["Si", 7.25, -8.19, -2.74], ["Si", 7.3, -3.67, -2.74], ["Si", 7.34, -10.98, -0.88], ["Si", 10.9, -6.63, -11.86], ["Si", 7.31, -8.14, 0.9], ["Si", 7.18, -3.67, 0.92], ["Si", 10.95, -11.02, -11.87], ["Si", 9.11, -13.9, -8.21], ["Si", 9.14, -0.8, -10.04], ["Si", 9.12, -11.04, -10.03], ["Si", 9.16, -3.65, -8.19], ["Si", 9.12, -13.89, -4.53], ["Si", 9.14, -0.76, -6.37], ["Si", 9.11, -11.0, -6.37], ["Si", 9.18, -3.64, -4.56], ["Si", 9.14, -13.84, -0.9], ["Si", 9.25, -0.76, -2.68], ["Si", 9.08, -10.98, -2.75], ["Si", 12.78, -13.95, -11.9], ["Si", 9.25, -0.82, 0.86], ["Si", 9.1, -11.0, 0.87], ["Si", 11.09, -6.6, -8.21], ["Si", 10.99, -8.16, -10.03], ["Si", 10.89, -3.6, -9.98], ["Si", 10.99, -11.04, -8.24], ["Si", 11.05, -8.19, -6.43], ["Si", 11.0, -3.56, -6.41], ["Si", 10.98, -10.99, -4.58], ["Si", 10.92, -6.53, -0.92], ["Si", 10.93, -8.01, -2.8], ["Si", 11.07, -3.61, -2.8], ["Si", 10.98, -10.98, -0.9], ["Si", 11.0, -6.62, 2.71], ["Si", 10.95, -8.12, 0.88], ["Si", 11.01, -3.67, 0.8], ["Si", 14.6, -10.98, -11.85], ["Si", 12.81, -13.79, -8.24], ["Si", 12.84, -0.79, -10.07], ["Si", 12.7, -11.05, -10.13], ["Si", 12.82, -3.59, -8.26], ["Si", 12.76, -13.88, -4.5], ["Si", 12.81, -0.64, -6.37], ["Si", 12.74, -11.05, -6.34], ["Si", 12.82, -3.59, -4.54], ["Si", 12.8, -13.79, -0.88], ["Si", 12.78, -10.96, -2.75], ["Si", 12.78, -3.78, -0.91], ["Si", 12.82, -13.91, 2.72], ["Si", 12.73, -10.93, 0.84], ["Si", 12.74, -3.71, 2.69], ["Si", 14.59, -7.89, -10.0], ["Si", 14.67, -3.54, -9.99], ["Si", 14.63, -6.7, -4.6], ["Si", 14.63, -3.5, -6.33], ["Si", 14.64, -10.96, -4.59], ["Si", 14.61, -6.59, -0.92], ["Si", 14.66, -8.13, -2.77], ["Si", 14.64, -3.71, -2.72], ["Si", 14.61, -10.94, -0.88], ["Si", 14.6, -6.56, 2.75], ["Si", 14.61, -8.18, 0.94], ["Si", 14.63, -3.71, 0.92], ["Si", 16.39, -13.78, -8.17], ["Si", 16.46, -0.65, -10.02], ["Si", 16.37, -11.0, -10.04], ["Si", 16.41, -3.6, -8.22], ["Si", 16.43, -13.86, -4.51], ["Si", 16.43, -0.7, -6.35], ["Si", 16.52, -11.06, -6.27], ["Si", 16.46, -3.62, -4.51], ["Si", 1.81, -13.83, -4.54], ["Si", 1.76, -0.73, -6.33], ["Si", 1.84, -10.97, -6.39], ["Si", 1.8, -3.67, -4.55], ["Si", 1.78, -13.83, -0.91], ["Si", 1.72, -0.7, -2.74], ["Si", 1.86, -10.95, -2.75], ["Si", 1.8, -3.68, -0.92], ["Si", 3.52, -6.61, -11.8], ["Si", 3.58, -8.09, -13.65], ["Si", 3.61, -3.65, -13.7], ["Si", 3.58, -11.04, -11.84], ["Si", 3.61, -6.41, -8.23], ["Si", 3.6, -3.64, -10.04], ["Si", 3.64, -11.09, -8.19], ["Zr", 5.4, -5.81, -13.66], ["Zr", 5.36, -8.88, -11.74], ["Zr", 3.65, -13.16, -6.36], ["Zr", 3.54, -1.52, -4.53], ["Zr", 3.66, -13.12, -2.73], ["Zr", 3.59, -1.53, -0.91], ["Zr", 7.3, -13.16, -13.68], ["Zr", 7.28, -1.54, -11.87], ["Zr", 5.45, -5.75, -10.02], ["Zr", 5.41, -8.91, -8.26], ["Zr", 5.5, -5.77, -6.42], ["Zr", 5.48, -8.83, -4.66], ["Zr", 5.48, -5.79, -2.7], ["Zr", 5.45, -8.87, -0.85], ["Zr", 5.43, -5.82, 0.93], ["Zr", 9.1, -8.89, -11.85], ["Zr", 7.29, -13.18, -10.03], ["Zr", 7.31, -1.52, -8.22], ["Zr", 7.28, -13.17, -6.37], ["Zr", 7.39, -1.54, -4.53], ["Zr", 7.28, -13.13, -2.73], ["Zr", 7.33, -1.55, -0.91], ["Zr", 7.3, -13.17, 0.91], ["Zr", 10.96, -1.51, -11.88], ["Zr", 9.15, -5.78, -10.01], ["Zr", 9.16, -8.9, -8.23], ["Zr", 9.3, -5.8, -6.34], ["Zr", 9.15, -8.87, -4.59], ["Zr", 9.14, -5.76, -2.72], ["Zr", 9.14, -8.86, -0.93], ["Zr", 9.12, -5.75, 0.99], ["Zr", 12.79, -8.87, -11.86], ["Zr", 10.93, -13.19, -10.06], ["Zr", 10.98, -1.47, -8.19], ["Zr", 10.93, -13.15, -6.38], ["Zr", 10.99, -1.45, -4.56], ["Zr", 10.94, -13.09, -2.73], ["Zr", 11.32, -1.42, -0.93], ["Zr", 10.95, -13.08, 0.93], ["Zr", 11.17, -1.46, 2.64], ["Zr", 12.79, -5.71, -10.13], ["Zr", 12.87, -9.02, -8.23], ["Zr", 12.85, -5.69, -6.37], ["Zr", 12.83, -8.88, -4.58], ["Zr", 12.74, -5.83, -2.84], ["Zr", 12.76, -8.83, -0.97], ["Zr", 12.81, -5.86, 0.9], ["Zr", 12.72, -8.84, 2.77], ["Zr", 14.6, -13.16, -10.11], ["Zr", 14.64, -1.42, -8.18], ["Zr", 14.6, -13.14, -6.3], ["Zr", 14.55, -1.47, -4.43], ["Zr", 14.62, -13.04, -2.71], ["Zr", 14.5, -1.55, -0.9], ["Zr", 14.62, -13.03, 0.9], ["Zr", 14.54, -1.54, 2.7], ["Zr", 16.42, -5.75, -10.04], ["Zr", 16.37, -8.95, -8.2], ["Zr", 16.33, -5.69, -6.38], ["Zr", 16.57, -8.87, -4.64], ["Zr", 1.79, -5.8, -6.39], ["Zr", 1.82, -8.82, -4.61], ["Zr", 1.79, -5.84, -2.73], ["Zr", 1.83, -8.84, -0.87], ["Zr", 3.63, -13.13, -13.64], ["Zr", 3.63, -1.51, -11.87], ["Zr", 3.65, -13.21, -10.02], ["Zr", 3.61, -1.51, -8.2]]}, "notes_on_the_results": {"doubts": ["In the relaxation up to 12 of a cell's atoms on sites moved by over 0.6 Å, so many of its defects may have changed their form, and the name says only how they began."]}, "run_times": ["relaxations with the learned potential PET-MAD, and not DFT, 4 runs (204 atoms): 17 to 64 s each on 4 vCPUs (AMD EPYC, Intel Xeon).", "PBEsol relaxation, in VASP, 4 runs (204 atoms): 2,226 to 8,525 s each on 32 vCPUs (AMD EPYC, Intel Xeon).", "r²SCAN single point with optical matrix elements, in VASP, 6 runs (204 atoms): 1,376 to 3,559 s each on 32 vCPUs (AMD EPYC, Intel Xeon).", "PBEsol single point with optical matrix elements, in VASP, 6 runs (204 atoms): 1,581 to 2,391 s each on 32 vCPUs (AMD EPYC, Intel Xeon).", "LDA single point with optical matrix elements, in VASP, 6 runs (204 atoms): 1,351 to 3,072 s each on 32 vCPUs (AMD EPYC, Intel Xeon)."]}